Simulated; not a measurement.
{"material": "I4/mcm TiSb₂(101) on Fm-3m Co₂MnSi(110)", "family": "joints between two conductors", "design": {"substrate": "Co2MnSi", "film": "TiSb2", "fit": 1}, "method": "One abrupt interface between two stoichiometric slabs in vacuum, at 0 K, with the film strained to the substrate. Indices are on the axes of each space group's standard setting. Each crystal was relaxed beforehand in r²SCAN+rVV10 in VASP. The learned potential PET-MAD ranked its faces and endings, and with D3 chose the arrangement, and but for magnetic metals and some other magnets set the film's thinning and inner displacements and each slab's far face, which DFT holds as they are. r²SCAN+rVV10 in our DFT code (PAW, 480 eV, dipole correction) relaxed up to 6 Å on each side of the interface, and the same atoms of each slab alone, for up to three pairs of endings. The values are those of the pair with the highest work of separation less the cost of its two cuts, which is the potential's less what the bare slabs gain in DFT.", "check_against_measurements": {"summary": "The works were compared with published values for 30 pairs. The 6 pairs of solid elements, whose values rest on estimated surface energies, were 0.27 J/m² off (root mean square), but the 24 of a metal on a carbide, nitride or boride, mostly measured as liquid drops and then raised by 28% (the median by which the solid metals' calculated surface energies exceed their liquids' measured surface tensions), were 1.3 J/m² too high on average, and their differences hardly beat predicting none (1.15 against 1.26 J/m²). The work functions of 41 faces, nearly all of elements, were 0.31 eV off, and 0.11 eV too low on average. Works between other compounds, and the distance, are unchecked. About a fifth of the library was added after this comparison: most of its magnets, ordered alloys and semimetals, every crystal of over 24 atoms, and those with Pr, Nd or a noble gas.", "properties": {"work of separation": {"bar": "missed, with an error in a change of 1.18 J/m², against a bar of 0.45 and 1.44 for predicting no change", "least_change_taken_as_resolved": "1.45 J/m²"}, "contact potential": {"bar": "missed, with an error in a change of 0.41 eV, against a bar of 0.30 and 0.82 for predicting no change", "least_change_taken_as_resolved": "0.45 eV"}}}, "warnings": ["Nothing tests how far the two crystals would react in time, or whether this interface could be grown. Other faces, endings or oxygen contents can give very different values."], "caution": "Some of these results are doubtful; see the notes after them.", "substrate": {"formula": "Co2MnSi", "space_group": "Fm-3m", "lattice_lengths_A": [5.573, 5.573, 5.573], "face": "(110)", "cells_in_the_ending": 1, "outer_planes_before_relaxing": "Co₂MnSi, Co₂MnSi at 2.0 Å", "on_the_relaxed_bare_face": "each element's outermost atom lies at a depth of 0.0 Å for Mn, 0.1 Å for Co and 0.2 Å for Si", "bare_work_function_eV": 4.8}, "film": {"formula": "TiSb2", "space_group": "I4/mcm", "lattice_lengths_A": [6.677, 6.677, 5.785], "face": "(101)", "cells_in_the_ending": 1, "outer_planes_before_relaxing": "Sb, Ti at 0.4 Å, Sb at 0.9 Å, Sb at 2.2 Å", "on_the_relaxed_bare_face": "each element's outermost atom lies at a depth of 0.0 Å for Sb and 0.6 Å for Ti", "note": "The lattice lengths are the unstrained crystal's, and the bare levels the strained film's.", "bare_work_function_eV": 4.41}, "fit": "3 cells of TiSb₂(101) on 4 of Co₂MnSi(110), with [1-1-1] along [001], in 87.8 Å² and 150 atoms; the film is strained by +3.0% and −3.6% in the plane and +0.2% along its normal", "values": {"work_of_separation_J_per_m2": 2.45, "shortest_distance_across_A": 2.45, "contact_potential_eV": -0.39}, "standard_errors": {}, "definitions": {"work_of_separation_J_per_m2": "The energy to part the interface into two relaxed slabs, with the film still strained.", "shortest_distance_across_A": "The shortest distance between an atom of the substrate and one of the film.", "contact_potential_eV": "The film's work function less the substrate's, on the bare faces that join."}, "search": ["the learned potential PET-MAD, with D3's dispersion, relaxed 32 placings, and has a work of separation of 2.57 J/m² for this one", "Co₂MnSi ends, before relaxing and in one cell of its face, in Co₂MnSi, Co₂MnSi at 2.0 Å", "TiSb₂ ends, before relaxing and in one cell of its face, in Sb, Ti at 0.4 Å, Sb at 0.9 Å, Sb at 2.2 Å", "the potential has no spin, and was given Ni in place of Co", "in the search, ferromagnetic Co₂MnSi kept its bulk's structure throughout"], "other_endings": [], "bonding": "shortest distance across 2.45 Å (Sb–Co, the film's atom first); contacts within 1.17 times their covalent radii and 0.7 Å of both atoms' shortest: Sb–Co 9.1 per nm² at 2.45–3.00 Å, Ti–Co 6.8 per nm² at 2.50–3.07 Å, Sb–Si 2.3 per nm² at 2.58–2.83 Å, Sb–Mn 6.8 per nm² at 2.62–3.17 Å, Ti–Mn 2.3 per nm² at 2.70–2.78 Å, Ti–Si 2.3 per nm² at 2.75–2.76 Å", "structure": {"cell_A": [[0.0, 5.573, 0.0], [-15.763, 0.0, 0.0], [0.0, 0.0, 38.4]], "symbols": "Co Co Mn Si Co Co Mn Si Co Co Mn Si Co Co Mn Si Co Co Mn Si Co Co Mn Si Co Co Mn Si Co Co Mn Si Co Co Mn Si Co Co Mn Si Co Co Mn Si Co Co Mn Si Co Co Mn Si Co Co Mn Si Co Co Mn Si Co Co Mn Si Co Co Mn Si Co Co Mn Si Co Co Mn Si Co Co Mn Si Co Co Mn Si Co Co Mn Si Co Co Mn Si Co Co Mn Si Sb Ti Sb Sb Ti Sb Sb Ti Sb Sb Ti Sb Sb Ti Sb Sb Ti Sb Sb Ti Sb Sb Ti Sb Sb Ti Sb Sb Ti Sb Sb Ti Sb Sb Ti Sb Sb Ti Sb Sb Ti Sb Sb Ti Sb Sb Ti Sb Sb Ti Sb Sb Ti Sb", "substrate_atoms": 96, "positions_from_the_learned_potential_A": [[-11.82, 4.18, 7.42], [-11.82, 1.39, 7.42], [-9.85, 2.79, 7.42], [-9.85, 0.0, 7.42], [-9.85, 1.39, 9.39], [-9.85, 4.18, 9.39], [-11.82, 0.0, 9.39], [-11.82, 2.79, 9.39], [-11.82, 4.18, 11.36], [-11.82, 1.39, 11.36], [-9.85, 2.79, 11.36], [-9.85, 0.0, 11.36], [-9.85, 1.39, 13.33], [-9.85, 4.18, 13.33], [-11.82, 0.0, 13.33], [-11.82, 2.79, 13.33], [-11.82, 4.18, 15.3], [-11.82, 1.39, 15.3], [-9.85, 2.79, 15.3], [-9.85, 0.0, 15.3], [-9.85, 1.39, 17.27], [-9.85, 4.18, 17.27], [-11.82, 0.0, 17.27], [-11.82, 2.79, 17.27], [-7.88, 4.18, 7.42], [-7.88, 1.39, 7.42], [-5.91, 2.79, 7.42], [-5.91, 0.0, 7.42], [-5.91, 1.39, 9.39], [-5.91, 4.18, 9.39], [-7.88, 0.0, 9.39], [-7.88, 2.79, 9.39], [-7.88, 4.18, 11.36], [-7.88, 1.39, 11.36], [-5.91, 2.79, 11.36], [-5.91, 0.0, 11.36], [-5.91, 1.39, 13.33], [-5.91, 4.18, 13.33], [-7.88, 0.0, 13.33], [-7.88, 2.79, 13.33], [-7.88, 4.18, 15.3], [-7.88, 1.39, 15.3], [-5.91, 2.79, 15.3], [-5.91, 0.0, 15.3], [-5.91, 1.39, 17.27], [-5.91, 4.18, 17.27], [-7.88, 0.0, 17.27], [-7.88, 2.79, 17.27], [-3.94, 4.18, 7.42], [-3.94, 1.39, 7.42], [-1.97, 2.79, 7.42], [-1.97, 0.0, 7.42], [-1.97, 1.39, 9.39], [-1.97, 4.18, 9.39], [-3.94, 0.0, 9.39], [-3.94, 2.79, 9.39], [-3.94, 4.18, 11.36], [-3.94, 1.39, 11.36], [-1.97, 2.79, 11.36], [-1.97, 0.0, 11.36], [-1.97, 1.39, 13.33], [-1.97, 4.18, 13.33], [-3.94, 0.0, 13.33], [-3.94, 2.79, 13.33], [-3.94, 4.18, 15.3], [-3.94, 1.39, 15.3], [-1.97, 2.79, 15.3], [-1.97, 0.0, 15.3], [-1.97, 1.39, 17.27], [-1.97, 4.18, 17.27], [-3.94, 0.0, 17.27], [-3.94, 2.79, 17.27], [0.0, 4.18, 7.42], [0.0, 1.39, 7.42], [-13.79, 2.79, 7.42], [-13.79, 0.0, 7.42], [-13.79, 1.39, 9.39], [-13.79, 4.18, 9.39], [0.0, 0.0, 9.39], [0.0, 2.79, 9.39], [0.0, 4.18, 11.36], [0.0, 1.39, 11.36], [-13.79, 2.79, 11.36], [-13.79, 0.0, 11.36], [-13.79, 1.39, 13.33], [-13.79, 4.18, 13.33], [0.0, 0.0, 13.33], [0.0, 2.79, 13.33], [0.0, 4.18, 15.3], [0.0, 1.39, 15.3], [-13.79, 2.79, 15.3], [-13.79, 0.0, 15.3], [-13.79, 1.39, 17.27], [-13.79, 4.18, 17.27], [0.0, 0.0, 17.27], [0.0, 2.79, 17.27], [-5.32, 2.98, 30.98], [-4.88, 0.1, 30.44], [-2.37, 1.61, 30.32], [-2.94, 4.21, 28.96], [-0.6, 0.36, 28.32], [-5.11, 1.31, 27.91], [-2.6, 1.43, 26.59], [-1.8, 4.26, 26.2], [-4.65, 4.08, 25.75], [-5.35, 0.93, 24.4], [-2.94, 2.63, 23.95], [-2.12, 5.46, 23.55], [-4.9, 3.73, 22.26], [-4.12, 0.92, 21.86], [-1.81, 2.7, 21.22], [-2.47, 5.34, 19.52], [-5.37, 5.01, 19.53], [-4.78, 2.19, 19.54], [-0.07, 4.83, 30.98], [-15.39, 1.96, 30.44], [-12.87, 3.46, 30.32], [-13.45, 0.5, 28.96], [-11.11, 2.21, 28.32], [-15.62, 3.17, 27.91], [-13.11, 3.29, 26.59], [-12.31, 0.54, 26.2], [-15.16, 0.36, 25.75], [-0.1, 2.79, 24.4], [-13.47, 4.48, 23.95], [-12.68, 1.73, 23.54], [-15.42, 0.07, 22.18], [-14.64, 2.83, 21.78], [-12.24, 4.46, 21.27], [-12.83, 1.27, 19.7], [-15.76, 1.3, 19.46], [-15.0, 4.18, 19.41], [-10.58, 1.12, 30.98], [-10.13, 3.82, 30.44], [-7.62, 5.32, 30.32], [-8.19, 2.36, 28.96], [-5.85, 4.07, 28.32], [-10.36, 5.03, 27.91], [-7.86, 5.15, 26.59], [-7.06, 2.4, 26.2], [-9.91, 2.22, 25.75], [-10.6, 4.65, 24.4], [-8.23, 0.76, 24.0], [-7.42, 3.59, 23.58], [-10.19, 1.85, 22.23], [-9.39, 4.65, 21.85], [-7.03, 0.77, 21.43], [-7.67, 3.2, 20.09], [-10.47, 2.93, 19.55], [-9.59, 0.1, 19.28]], "relaxed_positions_A": [[-11.82, 4.18, 7.42], [-11.82, 1.39, 7.42], [-9.85, 2.79, 7.42], [-9.85, 0.0, 7.42], [-9.85, 1.39, 9.39], [-9.85, 4.18, 9.39], [-11.82, 0.0, 9.39], [-11.82, 2.79, 9.39], [-11.82, 4.18, 11.36], [-11.82, 1.39, 11.36], [-9.85, 2.79, 11.36], [-9.85, 0.0, 11.36], [-9.85, 1.39, 13.34], [-9.85, 4.19, 13.33], [-11.82, 0.0, 13.33], [-11.82, 2.79, 13.34], [-11.81, 4.21, 15.32], [-11.81, 1.37, 15.33], [-9.84, 2.8, 15.28], [-9.84, 0.01, 15.31], [-9.84, 1.49, 17.25], [-9.84, 4.15, 17.29], [-11.83, 0.01, 17.43], [-11.82, 2.81, 17.16], [-7.88, 4.18, 7.42], [-7.88, 1.39, 7.42], [-5.91, 2.79, 7.42], [-5.91, 0.0, 7.42], [-5.91, 1.39, 9.39], [-5.91, 4.18, 9.39], [-7.88, 0.0, 9.39], [-7.88, 2.79, 9.39], [-7.88, 4.18, 11.36], [-7.88, 1.39, 11.36], [-5.91, 2.79, 11.36], [-5.91, 0.0, 11.36], [-5.91, 1.39, 13.34], [-5.91, 4.18, 13.34], [-7.88, -0.0, 13.33], [-7.88, 2.79, 13.33], [-7.87, 4.19, 15.33], [-7.87, 1.37, 15.31], [-5.9, 2.78, 15.31], [-5.91, -0.01, 15.34], [-5.87, 1.4, 17.3], [-5.89, 4.08, 17.39], [-7.82, 0.0, 17.37], [-7.88, 2.76, 17.18], [-3.94, 4.18, 7.42], [-3.94, 1.39, 7.42], [-1.97, 2.79, 7.42], [-1.97, 0.0, 7.42], [-1.97, 1.39, 9.39], [-1.97, 4.18, 9.39], [-3.94, 0.0, 9.39], [-3.94, 2.79, 9.39], [-3.94, 4.18, 11.36], [-3.94, 1.39, 11.36], [-1.97, 2.79, 11.36], [-1.97, 0.0, 11.36], [-1.97, 1.38, 13.34], [-1.97, 4.18, 13.34], [-3.94, -0.0, 13.31], [-3.94, 2.78, 13.32], [-3.93, 4.21, 15.28], [-3.93, 1.36, 15.29], [-1.95, 2.77, 15.31], [-1.95, -0.0, 15.34], [-1.95, 1.41, 17.36], [-1.92, 4.14, 17.31], [-3.92, -0.03, 17.34], [-3.85, 2.81, 17.06], [0.0, 4.18, 7.42], [0.0, 1.39, 7.42], [-13.79, 2.79, 7.42], [-13.79, 0.0, 7.42], [-13.79, 1.39, 9.39], [-13.79, 4.18, 9.39], [0.0, 0.0, 9.39], [0.0, 2.79, 9.39], [0.0, 4.18, 11.36], [0.0, 1.39, 11.36], [-13.79, 2.79, 11.36], [-13.79, 0.0, 11.36], [-13.79, 1.38, 13.33], [-13.79, 4.18, 13.34], [0.0, -0.01, 13.32], [0.0, 2.78, 13.33], [0.01, 4.18, 15.31], [0.01, 1.36, 15.29], [-13.78, 2.77, 15.29], [-13.78, 0.01, 15.33], [-13.79, 1.45, 17.35], [-13.77, 4.15, 17.22], [0.02, 0.03, 17.31], [0.01, 2.73, 17.16], [-5.44, 3.0, 31.01], [-5.0, 0.13, 30.47], [-2.49, 1.63, 30.35], [-3.06, 4.24, 29.0], [-0.72, 0.38, 28.36], [-5.23, 1.33, 27.94], [-2.72, 1.46, 26.63], [-1.92, 4.28, 26.23], [-4.77, 4.1, 25.78], [-5.47, 0.96, 24.44], [-3.06, 2.68, 24.02], [-2.24, 5.5, 23.62], [-4.98, 3.85, 22.3], [-4.17, 1.04, 21.88], [-1.87, 2.84, 21.37], [-2.46, 5.31, 19.66], [-5.42, 5.07, 19.63], [-4.69, 2.23, 19.42], [-0.19, 4.86, 31.01], [-15.51, 1.98, 30.47], [-12.99, 3.49, 30.35], [-13.57, 0.52, 29.0], [-11.23, 2.24, 28.36], [-15.74, 3.19, 27.94], [-13.23, 3.32, 26.63], [-12.43, 0.57, 26.23], [-15.28, 0.38, 25.78], [-0.22, 2.81, 24.44], [-13.57, 4.53, 24.0], [-12.77, 1.78, 23.6], [-15.52, 0.14, 22.25], [-14.73, 2.93, 21.86], [-12.37, 4.58, 21.28], [-12.99, 1.49, 19.86], [-15.87, 1.45, 19.6], [-14.98, 4.24, 19.42], [-10.7, 1.14, 31.01], [-10.25, 3.84, 30.47], [-7.74, 5.35, 30.35], [-8.31, 2.38, 29.0], [-5.97, 4.1, 28.36], [-10.48, 5.05, 27.94], [-7.98, 5.17, 26.63], [-7.18, 2.42, 26.23], [-10.03, 2.24, 25.78], [-10.72, 4.67, 24.44], [-8.33, 0.81, 24.04], [-7.52, 3.64, 23.6], [-10.27, 1.95, 22.27], [-9.5, 4.76, 21.9], [-7.1, 0.89, 21.45], [-7.72, 3.35, 20.11], [-10.51, 3.02, 19.56], [-9.72, 0.19, 19.31]], "largest_force_eV_per_A": 0.289}, "notes_on_the_results": {"warnings": ["Relaxation hadn't settled in the joined cell (0.29 eV/Å)."]}, "run_times": ["structure search with the learned potential PET-MAD and D3 (150 atoms): 160 s on 16 vCPUs (AMD EPYC).", "r²SCAN+rVV10 relaxation of a slab in our DFT code, 3 runs (150 atoms): 5,419 to 8,973 s each on 60 vCPUs (AMD EPYC, Intel Xeon).", "r²SCAN+rVV10 single point of a slab in our DFT code (150 atoms): 5,349 s on 60 vCPUs (Intel Xeon).", "r²SCAN+rVV10 relaxation of a slab in our DFT code, 2 runs (54 to 96 atoms): 186 to 287 s each on 16 vCPUs (AMD EPYC, Intel Xeon).", "r²SCAN+rVV10 single point of a slab in our DFT code, 2 runs (54 to 96 atoms): 82 to 92 s each on 16 vCPUs (AMD EPYC, Intel Xeon).", "r²SCAN+rVV10 relaxation of a slab in our DFT code, with no result as it stopped with an error, 6 runs: 1,226 to 2,430 s each on 16 vCPUs (Intel Xeon)."]}